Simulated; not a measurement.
{"formula": "Cd", "space_group": "P6_3/mmc", "property": "relaxed structure and ground state", "method": {"name": "revPBE", "program": "dft", "in_general": "The crystal is relaxed with density functional theory in a plane-wave PAW code, using revPBE, a GGA functional, with spin. DFT starts from a learned potential's guess (PET-MAD or PET-OMat) where that lies near the starting structure, and from the starting structure too where the guess goes far. A few collinear magnetic orders are tried wherever a moment survives, and the relaxation keeps the starting symmetry unless such an order lowers it. All this is at 0 K, for perfectly ordered crystals, without zero-point energy, spin–orbit coupling, a Hubbard U or long-range dispersion forces."}, "structure": {"cell": {"a": 3.07, "c": 5.846}, "sites": [["Cd", "2c", "1/3", "2/3", 0.25]], "relaxed_in": "revPBE", "starting_structure": "a measured one from the Crystallography Open Database", "before_relaxation": {"space_group": "P6_3/mmc", "cell": {"a": 2.979, "c": 5.618}, "sites": [["Cd", "2c", "1/3", "2/3", 0.25]]}}, "values": {"volume_Å3_per_atom": 23.86, "density_g_per_cm3": 7.82, "formation_energy_eV_per_atom": 0.0, "band_gap_eV": 0.0, "magnetic_order": "none"}, "measured": ["Measured at an unlisted temperature: a = 2.979 Å and c = 5.618 Å (Wyckoff, Crystal Structures, volume 1, 1963; COD 9008490). The relaxed volume is 10.5% larger."], "notes_on_the_results": {"notes": ["Relaxed Cd: space group P6_3/mmc, 2 atoms in the primitive cell, 23.86 Å³ per atom, 7.82 g/cm³", "Neighbours: Cd has 12 Cd (6 at 3.07 and 6 at 3.42 Å) [anticuboctahedron].", "Formation energy: 0.000 eV per atom, from hcp Cd (space group P6_3/mmc).", "Magnetism: no moments. No lower state came from starting with parallel spins.", "Band gap (revPBE): none, so it is a metal. The density of states at the Fermi level, averaged over about 0.1 eV, is 0.31 per eV per atom."]}, "run_times": {"this_calculation": ["revPBE single point, 3 runs (2 atoms): from 1 s (256 k-points, spin-polarised) to 3 s (1,372 k-points, spin-polarised, light settings) on 4 vCPUs (AMD EPYC), summing to 5 s.", "revPBE relaxation, 2 runs (2 atoms, 9 steps): 9 s (2,601 k-points) and 35 s (5,324 k-points) on 4 vCPUs.", "revPBE single point with band energies (2 atoms, 1,183 k-points, bands at 308 k-points): 2 s on 4 vCPUs (AMD EPYC).", "Together these used 3.4 vCPU-minutes."]}}